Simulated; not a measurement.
{"formula": "SrLaInO4", "space_group": "Pca2_1", "property": "point defect", "of": {"defect": "La on Sr's site"}, "method": {"name": "HSE06 supercell at one k-point, with the atoms held where r²SCAN left them after a search in PBEsol, and corrected for its size", "program": "VASP 6.6.1, with our DFT code for the band gap and the permittivities, and pydefect 0.10.1 for the correction"}, "notes": ["Charges from +1 to −1 were calculated, in a supercell of 112 atoms whose images lie 11.9 Å apart. There, at one mean-value k-point, away from Γ, VASP relaxed eleven defect structures with PBEsol, and then, with r²SCAN, the best at each charge that the defect held. A relaxation stops, often at its first step in the second functional, once it is predicted to gain under 4 meV more in the first or 8 meV in the second, and that gain is counted. One that runs out of steps may have up to 50 meV left. The size correction (after Kumagai and Oba) uses a static permittivity of 17.6 to 17.9 by axis.", "This La has its usual valence at a charge of +1, so at −1 the last electrons may be trapped on the host's atoms beside it. Only the nearest neighbours are listed, so longer bonds may be left out.", "The remaining notes are on the crystal's structure and ground state.", "The gap in r²SCAN is typically 20 to 30% too narrow, by our tests."], "caution": "Some of these results are doubtful; see the notes after them.", "structure": {"cell": {"a": 12.557, "b": 5.945, "c": 5.86}, "sites": [["Sr", "4a", 0.1477, 0.2067, 0], ["La", "4a", 0.146, 0.6932, 0.4808], ["In", "4a", 0.0005, 0.2461, 0.4895], ["O", "4a", 0.0281, 0.46, 0.7804], ["O", "4a", 0.0324, 0.9511, 0.69], ["O", "4a", 0.1696, 0.3008, 0.4138], ["O", "4a", 0.1744, 0.7756, 0.0823]], "relaxed_in": "r²SCAN", "starting_structure": "a calculated one from the Materials Project"}, "values": {"host_band_gap_eV": 4.31, "stable_charges": [1, -1], "transition_levels": [{"charges": "+1/-1", "above_valence_band_eV": 4.15, "below_conduction_band_eV": 0.15}]}, "ground_state": {"method": "r²SCAN", "program": "our DFT code", "energy_above_hull_meV_per_atom": 35, "magnetic_order": "none"}, "notes_on_the_results": {"notes": ["VASP then ran HSE06 on two of the defect's structures and on the perfect cell, with the atoms held. Those are the states that were stable in r²SCAN or might become so, with any other spin that lay lowest in PBEsol but that neither of the two could hold, and the hybrid hasn't tested any other charge. The valence-band top is the perfect cell's highest level, moved by r²SCAN's step from its k-point to the true top, and the gap of 4.3 eV is HSE06's by our DFT code.", "As the Fermi level rises through the gap, the defect's charge goes from +1 to −1. (+1/−1) lies 4.15 eV above the valence-band top and 0.15 eV below the conduction-band bottom. It takes more than one electron at once (negative U), and there the charge 0 lies 0.13 eV higher by a hydrogen-like estimate.", "Counting from the valence-band top, the study from r²SCAN's energies, in the same gap, has (+1/−1) at 4.12 eV.", "At a charge of +1, it has 6 O at 2.32 to 2.70 Å, where Sr had 6 O at 2.41 to 2.78 Å. At a charge of −1, it has 6 O at 2.28 to 2.87 Å, where Sr had 6 O at 2.41 to 2.78 Å, and one O atom has moved 1.5 Å away from the defect's site.", "Where La has a partly filled d or f shell, its levels are less sure, since its structures and spins come from semilocal functionals, and a hybrid too can misplace such a shell. At a charge of −1 the extra electrons spread widely from each of the search's usual starting structures that settled in PBEsol, whose conduction band lies too low. So four distorted starting structures were relaxed again at a k-point where that band lies 0.65 eV higher. The lowest structure that kept those electrons localised was relaxed in r²SCAN at the usual k-point, and kept them there too.", "HSE06 often makes so wide a gap too narrow, by a few tenths of an eV or, in the widest, by over 2 eV, so levels may lie further from one edge or both than is given, and one just inside the true gap may be missed."], "on_the_method": {"known_error": "This sort of defect wasn't checked systematically, but donors' levels deeper than 0.1 eV were 0.3 eV from measured ones on average, and anion vacancies' 0.5 eV."}}, "run_times": {"this_property": ["Our DFT code, r²SCAN single point (28 atoms, 24 k-points): 27 s on 4 vCPUs (Intel Xeon 6975P-C).", "Our DFT code, HSE06 single point with band energies (28 atoms, 18 k-points, bands at 1 k-point): 2.5 min on 16 vCPUs (AMD EPYC).", "Our DFT code, r²SCAN single point with band energies (28 atoms, 75 k-points, bands at 4 k-points): 16 s on 4 vCPUs (AMD EPYC 9R05).", "Our DFT code, r²SCAN DFPT Γ-point phonons, permittivity and Born charges with their ground state (28 atoms, 24 k-points, further k-points of its own for the field's response): 7.1 min on 4 vCPUs (Intel Xeon 6975P-C).", "pydefect, finite-size charge corrections, 18 runs: 2 to 4 s each on 4 vCPUs, summing to 45 s.", "Its runs, timed or not, include those on the perfect crystal, and the semilocal search for the defect's structures."]}}